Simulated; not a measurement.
{"formula": "BaLaGa3O7", "space_group": "Cmm2", "property": "effective masses", "method": {"name": "r²SCAN without spin–orbit coupling or phonons, as the bare bands' conductivity masses, averaged over each edge's carriers at 300 K", "program": "The DFT code and BoltzTraP2 26.3.1", "known_error": "We have no test on bands as narrow as its holes', whose masses depend strongly on the functional, and whose real carriers often hop as small polarons, while in our tests the electrons' masses of 12 semiconductors were 8% off HSE06's."}, "notes": ["A carrier's mass is the harmonic mean over directions.", "The distance to the next band is the least at one k-point, among the states within 0.1 eV of the edge.", "Coordinates of k are in the reciprocal axes of the conventional cell.", "The remaining notes are on the crystal's structure and ground state.", "The gap in r²SCAN is typically 20 to 30% too narrow, by our tests."], "values": {"electron_mass_mₑ": 0.4, "electron_masses_by_direction_mₑ": {"along b": 0.38, "along a": 0.4, "along c": 0.43}, "electron_density_of_states_mass_mₑ": 0.4, "effective_density_of_conduction_states_at_300_K_per_cm3": 6.3e+18, "conduction_bottom_at": "Γ", "distance_to_the_next_conduction_band_eV": 1.34, "hole_mass_mₑ": 8.7, "hole_masses_by_direction_mₑ": {"along a": 6.6, "along b": 9.5, "along c": 12}, "hole_density_of_states_mass_mₑ": 12, "effective_density_of_valence_states_at_300_K_per_cm3": 1e+21, "valence_top_at": "zone-boundary point k = (0.5, 0.5, 0)", "distance_to_the_next_valence_band_eV": 0.0}, "structure": {"cell": {"a": 11.473, "b": 11.628, "c": 5.42}, "sites": [["Ba", "4e", 0, 0.1625, 0], ["La", "4d", 0.3384, 0, 0.0168], ["Ga", "4c", 0.25, 0.25, 0.498], ["Ga", "4d", 0.1488, 0, 0.4743], ["Ga", "4e", 0, 0.3609, 0.5368], ["O", "2a", 0, 0, 0.3565], ["O", "2b", 0, 0.5, 0.7061], ["O", "4d", 0.1596, 0, 0.8051], ["O", "4e", 0, 0.3748, 0.2037], ["O", "8f", 0.1274, 0.2955, 0.6927], ["O", "8f", 0.2166, 0.123, 0.3021]], "relaxed_in": "r²SCAN", "starting_structure": "a calculated one from the Alexandria database"}, "ground_state": {"method": "r²SCAN", "program": "dft", "energy_above_hull_meV_per_atom": 0, "magnetic_order": "none"}, "notes_on_the_results": {"notes": ["The valence band comes within 0.02 eV of its top at Γ too."]}, "run_times": {"this_property": ["r²SCAN single point with band energies, 6 runs (24 atoms, 24 k-points): from 16 s (bands at 34 k-points) to 72 s (bands at 320 k-points) on 16 vCPUs (AMD EPYC), summing to 4.1 min.", "BoltzTraP2, band interpolation and Boltzmann transport (24 atoms, 9 bands, 374 irreducible k-points): 10 s on 4 vCPUs (Intel Xeon).", "Together these used 66 vCPU-minutes."]}}